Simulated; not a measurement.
{"property": "core-level binding energies and their shifts (XPS)", "surface": "bare α-Al₂O₃(0001)", "species": "SiH3(NiPr2) ((diisopropylamino)silane), after a reaction on the surface. It is split into C6H16NSi (bonded to the surface's Al and O) and H (bonded to the surface's Al). Within the adsorbate 1 Si–H bond opened.", "structure_from": "r²SCAN+rVV10 in our DFT code relaxed it, after a search with a learned potential. That search was for the whole adsorbate and met this product on the way, so other products may lie lower, and the barrier to it wasn't calculated. In that functional it lies at -2.17 eV from the clean slab and the free adsorbate.", "series": ["Core levels of the products of the adsorption of the monoaminosilanes on bare α-Al₂O₃(0001), changing the amino group", "Core levels of the products of the adsorption of SiH3(NiPr2) on bare oxides, changing the oxide", "Core levels of the products of the adsorption of SiH3(NiPr2) on α-Al₂O₃(0001), changing how the surface is ended"], "slab": "The slab was cut from the bulk crystal, with 4 Al–O₃–Al layers, of which the lowest is held. Its back is bare and relaxed. Here its cell has 56 Al, 84 O, Si, 17 H, 6 C and N in all, on 1.37 nm², which makes 0.73 of the added species per nm².", "definition": "A binding energy is the energy that takes one electron out of that atom's core shell, with the other electrons relaxed and the nuclei held, as in the main line of an X-ray photoelectron spectrum (XPS). It counts from the clean face's vacuum level, with the substrate's own lines held where they are on the clean face, as spectra are aligned in practice. A measured spectrum counts from the sample's Fermi level, and so lies several eV lower, so it's the distances between the lines here, the substrate's included, that compare with one. A shift is this line less the other, so that a positive one is a higher binding energy. Its initial-state part is the change in the depth of the shell's Kohn–Sham level without a hole, and its final-state part is the rest, which is negative where the hole is better screened. Satellites, multiplets and vibrations are left out.", "method": "Plane-wave PAW DFT in VASP 6.6.1, in r²SCAN, HSE06 and PBEsol, all on that one structure, with a cutoff of 450 eV, real-space projectors, Gaussian smearing of 0.05 eV, the Γ point, and the Coulomb kernel cut off across the vacuum. The PAW files are Al_GW, O, Si_GW, H, C and N_GW. Each energy is the difference of two self-consistent total energies, with and without the hole (ΔSCF). The hole is spherical and has no spin, and the rest of the core is frozen. The runs have no spin. The electron leaves the slab. Our own classical correction turns the thin slab, with a hole in every cell, into a thick solid with one hole. It treats the hole as a charge in a layered dielectric (after Komsa and Pasquarello, Phys. Rev. Lett. 110, 095505, 2013), whose permittivity is the slab's own answer to a field in r²SCAN. With a hole the bands' fillings are held, with few or no empty bands, so VASP's warnings of too few bands and of their order are expected. The energy is minimised until a step gains under 3 meV, or for at most 16 steps (twice, if those still gain over 30), in PBEsol from the ground state's orbitals, and then in each other functional from the last one's. That aims at the state which grows out of the ground state, though where the hole pulls an empty level down, electrons can drift into it. Charges are Bader's, from critic2, and count the hole's own. They're only a rough guide to a shift, since a hole makes its atom's basin swell, and the border between two atoms of one element moves easily. So a species' gain of Bader electrons overstates what the hole draws from the slab, most of all where its atom is bonded to the surface. A bond here is a distance within about 0.4 Å of the sum of two covalent radii. For H that is 0.3 Å, so a line's fragment may be named without an H that bridges to the surface.", "scale": "The calculation gives only differences, so each functional is made to match one measured line of each element, which no shift depends on: Si 2p3/2 at 107.1 eV in SiH4 gas (our estimate from the 107.3 eV that Ozaki et al., 2016 give for Si 2p, which we take for the doublet's centre); N 1s at 405.52 eV in NH3 gas (as given by Jana and Herbert, 2023); C 1s at 290.84 eV in CH4 gas (as given by Wang and Chong, 2025); O 1s at 539.9 eV in H2O gas (as given by Ozaki et al., 2016); Al 2p3/2 at 72.7 eV from the Fermi level in aluminium (as given by Preobrajenski et al., 2021), with HSE06 made to match r²SCAN on AlCl3 gas instead. ", "known_errors": "Our lab check was on OH, water and small molecules on oxides, half of them on TiO₂. r²SCAN missed 14 measured shifts between two lines of one element in one sample by 0.30 eV on average, or 11% of their mean size (HSE06 by 0.31 eV and PBEsol by 0.29 eV), and by 1.1 at most, and had the right sign in 14 of the 14 of 0.2 eV or more. It missed 4 distances between lines of unlike elements by 0.34 eV on average, or 0.16% (HSE06 by 0.26 eV and PBEsol by 0.53 eV), and by 0.5 at most. That met our own marks. It had no case like this one, with such a species on this sort of substrate, so these values' errors may be larger. The scale of Al is set in a metallic crystal, and carries over to other materials less well. On such scales r²SCAN's binding energies of gases were off from measurements by -0.1 to +0.1 eV for Sn, -1.2 to -0.3 eV for Ti, -1.1 to -0.3 eV for Cr, +0.3 to +0.4 eV for Fe and +0.2 to +0.9 eV for Co (at most 0.3%), and no other element was tested. A distance between such a line and another element's has that error too, and shifts between like compounds should be surer. On the molecules by which we chose the PAW files, r²SCAN's shifts differed on average from those of all-electron PySCF, whose whole core relaxes, by 0.18 eV for Si (7%; 6 molecules; 0.11 eV in the final-state part alone), 0.04 eV for N (1%; 8 molecules; 0.02 eV in the final-state part alone), 0.05 eV for C (1%; 10 molecules; 0.03 eV in the final-state part alone), 0.03 eV for O (2%; 8 molecules; 0.05 eV in the final-state part alone) and 0.15 eV for Al (6%; 6 molecules; 0.09 eV in the final-state part alone). In tests on a few insulators and semiconductors, a line moved by 0.03 eV on average and 0.16 at most with the holes twice as far apart, at the same coverage (21 holes, in PBEsol); by 0.03 eV on average and 0.10 at most with a thicker slab (9 holes, in PBEsol); by 0.01 eV on average and 0.08 at most with a finer k-mesh (15 holes, in PBEsol); by 0.03 eV on average and 0.13 at most with a cutoff of 600 eV and exact projectors (9 holes, in r²SCAN). Between our thin slabs of one compound, the distance of the substrate's own lines from each other varies by up to about 0.4 eV (0.7 in SrTiO₃). No shift of a surface species from a free molecule was checked against measurements, and such a one also has the error of the face's vacuum level. The lines are for this coverage, and include the field of the species in the other cells. In three PBEsol tests outside metals, a quarter of the coverage moved a line by 0.14 to 0.37 eV, or 14 to 27% of the species' change to the vacuum level. A line also depends on its structure: bonds 0.02 Å shorter moved one molecule's Hf 4f by 0.22 eV.", "substrate": {"about": "Its own lines are of a hole on one atom near the clean slab's middle, which is only 3 Å under its outermost atoms, moved by their initial-state shifts to the mean of that element's atoms there.", "binding_energy_eV": {"Al 2p3/2": {"r²SCAN": 78.69, "HSE06": 78.57, "PBEsol": 78.47}, "O 1s": {"r²SCAN": 535.34, "HSE06": 535.24, "PBEsol": 535.46}}, "electronic_permittivity_in_the_slab's_middle_in_r²SCAN": 3.2, "change_of_the_vacuum_level_from_the_clean_face's_in_r²SCAN_eV": -0.54}, "lines": [{"line": "Si 2p3/2", "atom": "Si1", "which_is": "Si in C6H16NSi, bonded to 2 H and N, and to O of the surface", "atoms_like_it_with_itself": 1, "bond_lengths_ang": {"H": [1.46, 1.46], "N": [1.84], "surface O": [1.68]}, "height_over_the_clean_face's_outermost_heavy_atom_ang": 1.8, "binding_energy_eV": {"r²SCAN": 107.07, "HSE06": 107.13, "PBEsol": 106.95}, "shifts": [{"from": "free SiH3(NiPr2)'s Si bonded to 3 H and N", "eV": {"r²SCAN": 0.66, "HSE06": 0.69, "PBEsol": 0.57}, "initial-state_part_in_r²SCAN_eV": 1.67, "final-state_part_in_r²SCAN_eV": -1.01}], "in_r²SCAN": {"bader_charge_without_and_with_the_hole_e": [2.83, 2.31], "species'_gain_of_bader_electrons_with_the_hole": 0.33, "correction_for_the_hole's_images_already_included_eV": 2.49}}, {"line": "N 1s", "atom": "N2", "which_is": "N in C6H16NSi, bonded to 2 C and Si, and to Al of the surface", "atoms_like_it_with_itself": 1, "bond_lengths_ang": {"C": [1.52, 1.53], "Si": [1.84], "surface Al": [1.99]}, "height_over_the_clean_face's_outermost_heavy_atom_ang": 2.4, "binding_energy_eV": {"r²SCAN": 404.56, "HSE06": 404.66, "PBEsol": 404.68}, "shifts": [{"from": "free SiH3(NiPr2)'s N bonded to 2 C and Si", "eV": {"r²SCAN": 0.93, "HSE06": 1.0, "PBEsol": 0.88}, "initial-state_part_in_r²SCAN_eV": 2.03, "final-state_part_in_r²SCAN_eV": -1.1}], "in_r²SCAN": {"bader_charge_without_and_with_the_hole_e": [-1.57, -1.36], "species'_gain_of_bader_electrons_with_the_hole": 0.16, "correction_for_the_hole's_images_already_included_eV": 2.57}}, {"line": "C 1s", "atom": "C3", "which_is": "C in C6H16NSi, bonded to H, 2 C and N", "atoms_like_it_with_itself": 2, "bond_lengths_ang": {"H": [1.09], "C": [1.52, 1.52], "N": [1.53]}, "height_over_the_clean_face's_outermost_heavy_atom_ang": 2.8, "binding_energy_eV": {"r²SCAN": 291.33, "HSE06": 291.41, "PBEsol": 291.36}, "shifts": [{"from": "free SiH3(NiPr2)'s C bonded to H, N and 2 C", "eV": {"r²SCAN": -0.02, "HSE06": 0.0, "PBEsol": -0.07}, "initial-state_part_in_r²SCAN_eV": 0.91, "final-state_part_in_r²SCAN_eV": -0.93}], "in_r²SCAN": {"bader_charge_without_and_with_the_hole_e": [0.28, -0.76], "species'_gain_of_bader_electrons_with_the_hole": 0.12, "range_of_the_like_atoms'_initial-state_shifts_from_this_one_eV": [0.0, 0.05], "correction_for_the_hole's_images_already_included_eV": 2.61}}, {"line": "C 1s", "atom": "C4", "which_is": "C in C6H16NSi, bonded to 3 H and C", "atoms_like_it_with_itself": 4, "bond_lengths_ang": {"H": [1.09, 1.09, 1.09], "C": [1.52]}, "height_over_the_clean_face's_outermost_heavy_atom_ang": 2.8, "binding_energy_eV": {"r²SCAN": 289.97, "HSE06": 289.99, "PBEsol": 289.96}, "shifts": [{"from": "free SiH3(NiPr2)'s C bonded to 3 H and C", "eV": {"r²SCAN": -0.33, "HSE06": -0.32, "PBEsol": -0.38}, "initial-state_part_in_r²SCAN_eV": 0.56, "final-state_part_in_r²SCAN_eV": -0.89}], "in_r²SCAN": {"bader_charge_without_and_with_the_hole_e": [-0.01, -1.12], "species'_gain_of_bader_electrons_with_the_hole": 0.09, "range_of_the_like_atoms'_initial-state_shifts_from_this_one_eV": [-0.05, 0.28], "correction_for_the_hole's_images_already_included_eV": 2.59}}, {"line": "O 1s", "atom": "O5", "which_is": "surface O bonded to 2 Al, and to Si of the species", "atoms_like_it_with_itself": 1, "bond_lengths_ang": {"Al": [1.85, 1.97], "species Si": [1.68]}, "height_over_the_clean_face's_outermost_heavy_atom_ang": 0.2, "binding_energy_eV": {"r²SCAN": 537.28, "HSE06": 537.2, "PBEsol": 537.31}, "shifts": [{"from": "the substrate's own line", "eV": {"r²SCAN": 1.94, "HSE06": 1.96, "PBEsol": 1.84}, "initial-state_part_in_r²SCAN_eV": 1.8, "final-state_part_in_r²SCAN_eV": 0.14}], "in_r²SCAN": {"bader_charge_without_and_with_the_hole_e": [-1.67, -0.97], "correction_for_the_hole's_images_already_included_eV": 2.35}}, {"line": "Al 2p3/2", "atom": "Al6", "which_is": "surface Al bonded to 3 O, and to N of the species", "atoms_like_it_with_itself": 1, "bond_lengths_ang": {"O": [1.69, 1.69, 1.85], "species N": [1.99]}, "height_over_the_clean_face's_outermost_heavy_atom_ang": 0.4, "binding_energy_eV": {"r²SCAN": 78.96, "HSE06": 78.91, "PBEsol": 78.82}, "shifts": [{"from": "the substrate's own line", "eV": {"r²SCAN": 0.27, "HSE06": 0.34, "PBEsol": 0.34}, "initial-state_part_in_r²SCAN_eV": 0.09, "final-state_part_in_r²SCAN_eV": 0.18}], "in_r²SCAN": {"bader_charge_without_and_with_the_hole_e": [2.46, 2.89], "correction_for_the_hole's_images_already_included_eV": 2.36}}, {"line": "Al 2p3/2", "atom": "Al7", "which_is": "surface Al bonded to H and 3 O", "atoms_like_it_with_itself": 1, "bond_lengths_ang": {"H": [1.6], "O": [1.73, 1.77, 1.78]}, "height_over_the_clean_face's_outermost_heavy_atom_ang": 0.5, "binding_energy_eV": {"r²SCAN": 77.44, "HSE06": 77.37, "PBEsol": 77.38}, "shifts": [{"from": "the substrate's own line", "eV": {"r²SCAN": -1.25, "HSE06": -1.21, "PBEsol": -1.09}, "initial-state_part_in_r²SCAN_eV": -1.5, "final-state_part_in_r²SCAN_eV": 0.25}], "in_r²SCAN": {"bader_charge_without_and_with_the_hole_e": [2.42, 2.77], "correction_for_the_hole's_images_already_included_eV": 2.32}}], "agreement_of_the_functionals": {"shifts_whose_sign_they_agree_on": 6, "shifts_whose_sign_they_disagree_on": 0, "other_shifts_within_0.1_eV_of_zero_in_one_or_more": 1, "their_mean_span": "0.10 eV, or 13% of the shifts' mean size"}, "clean_face's_top_atoms'_binding_energies_in_r²SCAN_eV": ["Al bonded to 3 O, 0.0 Å deep: 79.04", "O bonded to 3 Al, 0.1 Å deep: 535.48", "Al bonded to 6 O, 1.0 Å deep: 78.19", "Al bonded to 6 O, 1.3 Å deep: 78.65"], "structure": {"about": "In Å, with z along the outward normal. The atoms with lines are numbered, and the rest of the species and the slab's nearest atoms follow.", "cell_ang": [[12.576, 0.0, 0.0], [-6.288, 10.891, 0.0], [0.0, 0.0, 23.0]], "atoms": ["Si1 0.00 0.00 0.00", "N2 0.41 -1.71 0.56", "C3 1.88 -1.83 0.96", "C4 2.35 -3.28 0.99", "O5 -0.06 -0.41 -1.63", "Al6 0.29 -2.20 -1.36", "Al7 -0.64 2.75 -1.34", "H -1.34 0.30 0.49", "H 1.12 0.84 0.40", "C 2.20 -1.15 2.29", "C -0.51 -2.33 1.60", "C -1.05 -1.34 2.63", "C -1.65 -3.11 0.98", "H 1.94 -3.83 1.84", "H 2.11 -3.81 0.07", "H 3.43 -3.29 1.10", "H 2.43 -1.32 0.17", "H 1.75 -1.67 3.13", "H 1.90 -0.11 2.31", "H 3.28 -1.18 2.44", "H 0.13 -3.04 2.13", "H -1.93 -0.82 2.26", "H -0.31 -0.60 2.94", "H -1.35 -1.89 3.53", "H -1.29 -3.96 0.39", "H -2.29 -3.49 1.78", "H -2.26 -2.48 0.32", "H -0.58 2.65 0.26", "O 1.81 -2.57 -2.00", "O -1.03 -3.06 -1.97", "O -0.90 4.33 -2.00", "O -1.87 1.65 -1.98", "O 0.86 2.07 -2.02", "Al -1.54 0.12 -2.82", "Al 1.20 0.68 -3.20", "O 2.52 0.07 -1.95", "O -2.84 6.29 -1.97", "O 0.88 -4.97 -1.93", "O -2.64 -1.00 -1.92", "O -3.60 -3.42 -1.94", "O -1.22 -1.33 -4.04", "O -0.40 1.02 -4.09", "Al -0.64 -4.57 -2.84", "O -1.76 -5.67 -1.95", "O 4.45 -1.87 -1.94", "O 1.55 -0.95 -4.09", "Al 2.93 -1.46 -2.83", "Al -2.41 4.75 -2.81", "Al 2.01 3.21 -2.79", "O 1.65 4.73 -1.93", "O -3.55 3.66 -1.94"]}, "run_times": ["the ground state of a slab in VASP, in PBEsol and then r²SCAN and then HSE06, with its answer to a field (165 atoms): 1,821 s on 16 vCPUs (AMD EPYC).", "a core hole of a slab in VASP, in PBEsol and then r²SCAN and then HSE06, 7 runs (165 atoms): 965 to 1,744 s each on 16 vCPUs (AMD EPYC)."]}